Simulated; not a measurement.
{"what": "the Si 2p XPS line, atom by atom", "series": ["the Si 2p line in this stack, by the atom's bonds and depth, with typical atoms of the commonest and the most unlike bondings", "the core lines of Si₃N₄ on the polar faces of Al₀.₂₅Ga₀.₇₅N and of stacks of the same bonding, by the channel's share of Al", "the Si 2p line of Si in each bonding at an interface, from that of the amorphous Si₃N₄ there, by the stack"], "stack": "Si₃N₄ on the polar faces of Al₀.₂₅Ga₀.₇₅N", "model": "The clean cell has 292 atoms and is 11.5 × 11.5 Å in the plane. It repeats 12 Å of Al₀.₂₅Ga₀.₇₅N and 11 Å of amorphous Si₃N₄, with no vacuum. In the plane the Al₀.₂₅Ga₀.₇₅N has r²SCAN's lattice constant of GaN (a = 3.184 Å). About a quarter of each plane's cations are Al, at random, but its band edges are an ordered alloy's. The film is one small network of about 3.0 g/cm³, which stands in for the glass. 10% of its atoms are H, which its band edges and permittivity leave out. Interface 1 has ten Ga–N and three Al–N bonds to the film. Interface 2 has seven N–Si bonds to the film, with three threefold N atoms left unbonded to it. Both faces' bonding was chosen by counting electrons, to fill every bond and to offset the crystal's polarisation. In r²SCAN the highest filled level, which lies mostly on N in the film, is 0.5 eV over the channel's valence edge. The cell has one twofold N atom, five fourfold N atoms and one fivefold Si atom. The cell has the bonds of a model of Si₃N₄ on the polar faces of GaN. That is one of 48 networks that were annealed by switching bonds under a model of springs, with 21 H atoms on chosen sorts of site. The learned potential PET-MAD relaxed the lowest, and r²SCAN chose among eight for a low energy, a clean gap, a small field in the channel and a usual density. The cell was aged until 47 anneals and pushes with PET-MAD proposed nothing that r²SCAN put 0.01 eV lower. r²SCAN then relaxed its atoms and its period. A real interface has many local structures, and this is only one.", "method": "XPS binding energies by ΔSCF in VASP 6.6.1, with plane waves to 420 eV and PAW potentials, in the screened hybrid HSE06, the meta-GGA r²SCAN and the GGA PBEsol, each self-consistent. A binding energy is the total energy with one core electron taken from one atom, less the ground state's, with the atoms held. The valence electrons relax about the hole. The hole is spherical and has no spin, and the other core electrons are frozen, so there are no multiplets, spin–orbit splittings, satellites or widths. The structures were relaxed beforehand in our DFT code's HSE06. The runs have the one k-point (¼, ¼, ¼). The electron leaves the cell, and the hole's periodic images are removed by this study's own solution of Komsa and Pasquarello's model, with the layers' calculated optical permittivities. That leaves a lone hole at its nearest interface, with the thick layer on each side going on for ever, and with any layer of under 8.5 Å between them as it is. No layer has free carriers. The PAW files are Al_GW, Ga_d, H, N and Si_GW. VASP's warning from BRMIX comes once, as a charged cell's run starts from neutral atoms' densities, and is harmless there. Where mixing didn't settle, a run went on by direct minimisation, and any error from FEXCP is that first try's.", "known_errors": "Against measurements, this study's HSE06 values (r²SCAN's at metals) were off on average by 0.32 eV (28.4%) in 55 shifts of atoms at interfaces or defects (with the right sign in 50 of the 51 of 0.3 eV or more), 0.33 eV (12.1%) in 16 shifts between layers (with the right sign in 16 of the 16 of 0.3 eV or more) and 0.42 eV (42% of a typical shift of 1 eV) in 38 lines counted from another element's or from a metal's Fermi level. Our marks are 25% with nine right signs in ten for each of the first two groups, and 0.5 eV for the third. By those, the first misses. Without GeO₂'s values, whose miss led us to change Ge's PAW file, the first group was 0.29 eV (26.6%) off, and the first misses. 49 more measured values have no calculated one. A measured peak's assignment to a bonding is itself often inferred, and some were measured on another shell, as Ga's and Ge's 3d. Of the shifts in the first two groups, Si's 36 were 0.20 eV (10.8%) off. As a test of the frozen core, HSE06's shifts between gas molecules were set against all-electron ΔSCF in PySCF: Si 2p was, on average over 5 shifts, 0.26 eV (12%) too large. In r²SCAN, a cell of twice the area moved six shifts in three clean stacks by up to 0.04 eV (4% of a shift of 1 eV), and a 4 × 4 mesh of k-points by up to 0.01. A shift between two layers includes this model's interface dipole. Its error can only be judged from the band offsets, which have the functional's own error too. In our DFT code's HSE06 its barrier for holes from Al₀.₂₅Ga₀.₇₅N into amorphous Si₃N₄, at its (0001) face, is 0.83 eV (19% of the latter layer's calculated gap) under one laboratory's measurement.", "conventions": "A shift is positive where the binding energy is higher, and counts from a layer's mean line in the clean stack: Si 2p from that of the amorphous Si₃N₄. A mean line is that of the layer's regular inner atoms, with their mean initial state and the mean screening of up to three of them. A shift's initial-state part is that of the core's Kohn–Sham level in the ground state, and its final-state part is the rest, which comes from how the hole is screened. Each binding energy is calculated as a difference from the same line in a gas, and put on an absolute scale by the measured Si 2p at 107.3 eV in SiH₄ (as given in Ozaki, arXiv:1607.05544, 2016). A shift uses no measured value. The valence edge of Al₀.₂₅Ga₀.₇₅N is its bulk's, at the layer's middle in the clean stack, in each functional's own bands, and a crystal's includes spin–orbit coupling. Its distance from this cell's last filled level is our DFT code's, with r²SCAN's for PBEsol. A measurement from the Fermi level is higher by that level's height over the edge. An IAO charge is an atom's charge in our DFT code's intrinsic atomic orbitals, in HSE06, without the hole. Atoms keep their numbers in the clean stack. A depth counts from the plane that divides two layers, which an interface's own atoms can lie on either side of. Interface 1 is the metal face, (0001), of Al₀.₂₅Ga₀.₇₅N under Si₃N₄. Interface 2 is the N face, (000-1), of Al₀.₂₅Ga₀.₇₅N under Si₃N₄.", "mean_lines": [{"line": "Si 2p", "layer": "amorphous Si₃N₄", "inner_atoms": 28, "of_which_a_hole_counts_in_the_mean": 3, "shift_eV": "the zero", "Si 2p binding energy from the valence edge of Al₀.₂₅Ga₀.₇₅N, eV": {"HSE06": 99.85, "r²SCAN": 100.35, "PBEsol": 100.45}, "standard_deviation_of_their_initial_state_shifts_in_PBEsol_eV": 0.46, "slope_of_the_layer's_initial_state_shifts_along_z_in_PBEsol_eV_per_nm": 0.28, "part of the line that is screening by the other layers, in the continuum model, eV": -0.02}], "atoms_with_a_hole": [{"atom": "Si211", "place": "1.8 Å into the amorphous Si₃N₄ from interface 1", "bonds_angstrom": {"N253": 1.717, "N276": 1.733, "N275": 1.761, "N151": 1.829}, "iao_charge": 1.47, "Si 2p shift, eV": {"HSE06": -0.28, "r²SCAN": -0.27, "PBEsol": -0.26}, "parts_of_PBEsol's_shift_eV": {"initial_state": -0.26, "final_state": 0.0}}, {"atom": "Si205", "place": "5.1 Å into the amorphous Si₃N₄ from interface 1", "bonds_angstrom": {"N285": 1.651, "N267": 1.783, "N265": 1.811, "N269": 1.846}, "iao_charge": 1.47, "Si 2p shift, eV": {"HSE06": 0.31, "r²SCAN": 0.28, "PBEsol": 0.27}, "parts_of_PBEsol's_shift_eV": {"initial_state": 0.35, "final_state": -0.08}}, {"atom": "Si165", "place": "5.1 Å into the amorphous Si₃N₄ from interface 2", "bonds_angstrom": {"H166": 1.473, "N287": 1.689, "N257": 1.711, "N252": 1.744}, "iao_charge": 1.24, "Si 2p shift, eV": {"HSE06": -0.69, "r²SCAN": -0.68, "PBEsol": -0.65}, "parts_of_PBEsol's_shift_eV": {"initial_state": -0.71, "final_state": 0.06}}, {"atom": "Si228", "place": "5.1 Å into the amorphous Si₃N₄ from interface 2", "bonds_angstrom": {"N270": 1.713, "N237": 1.723, "N282": 1.754, "N247": 1.773}, "iao_charge": 1.49, "Si 2p shift, eV": {"HSE06": 0.04, "r²SCAN": 0.02, "PBEsol": 0.04}, "parts_of_PBEsol's_shift_eV": {"initial_state": 0.05, "final_state": -0.01}}, {"atom": "Si232", "place": "5.0 Å into the amorphous Si₃N₄ from interface 2", "bonds_angstrom": {"N283": 1.686, "N250": 1.701, "N181": 1.706, "N258": 1.741}, "iao_charge": 1.5, "Si 2p shift, eV": {"HSE06": -0.47, "r²SCAN": -0.45, "PBEsol": -0.42}, "parts_of_PBEsol's_shift_eV": {"initial_state": -0.52, "final_state": 0.1}}, {"atom": "Si222", "place": "3.1 Å into the amorphous Si₃N₄ from interface 2", "bonds_angstrom": {"N263": 1.814, "N256": 1.863, "N268": 1.881, "N271": 1.894, "N237": 1.917}, "iao_charge": 1.43, "Si 2p shift, eV": {"HSE06": 0.29, "r²SCAN": 0.25, "PBEsol": 0.24}, "parts_of_PBEsol's_shift_eV": {"initial_state": 0.46, "final_state": -0.22}}, {"atom": "Si209", "place": "1.3 Å into the amorphous Si₃N₄ from interface 2", "bonds_angstrom": {"N254": 1.723, "N175": 1.791, "N246": 1.8, "N3": 1.836}, "iao_charge": 1.45, "Si 2p shift, eV": {"HSE06": 0.3, "r²SCAN": 0.27, "PBEsol": 0.28}, "parts_of_PBEsol's_shift_eV": {"initial_state": 0.42, "final_state": -0.14}}, {"atom": "Si167", "place": "1.0 Å into the amorphous Si₃N₄ from interface 2", "bonds_angstrom": {"H168": 1.476, "N259": 1.753, "N8": 1.757, "N248": 1.807}, "iao_charge": 1.28, "Si 2p shift, eV": {"HSE06": -0.14, "r²SCAN": -0.15, "PBEsol": -0.15}, "parts_of_PBEsol's_shift_eV": {"initial_state": -0.11, "final_state": -0.04}}], "agreement_of_the_functionals_on_those_shifts": {"margin": 0.1, "all methods": {"on_each_atom's_sign": {"agree": 7, "disagree": 0, "too_close_to_tell": 1}, "on_each_pair's_order": {"agree": 25, "disagree": 0, "too_close_to_tell": 3}}, "r²SCAN against HSE06": {"on_each_atom's_sign": {"agree": 7, "disagree": 0, "too_close_to_tell": 1}, "on_each_pair's_order": {"agree": 25, "disagree": 0, "too_close_to_tell": 3}, "mean_difference": -0.0113, "mean_absolute_difference_as_percent_of_the_mean_size": 6.7, "mean_absolute_difference_in_changes_between_atoms_as_percent_of_their_mean_size": 5.9}, "PBEsol against HSE06": {"on_each_atom's_sign": {"agree": 7, "disagree": 0, "too_close_to_tell": 1}, "on_each_pair's_order": {"agree": 25, "disagree": 0, "too_close_to_tell": 3}, "mean_difference": -0.00125, "mean_absolute_difference_as_percent_of_the_mean_size": 9.1, "mean_absolute_difference_in_changes_between_atoms_as_percent_of_their_mean_size": 9.7}}, "PBEsol's initial-state shifts of all the Si atoms, with no hole": [{"layer": "amorphous Si₃N₄", "bonded_to": "three N and one H", "atoms": 2, "mean_eV": -0.41, "range_eV": [-0.71, -0.11]}, {"layer": "amorphous Si₃N₄", "bonded_to": "four N", "atoms": 47, "mean_eV": -0.02, "range_eV": [-0.94, 1.06]}, {"layer": "amorphous Si₃N₄", "bonded_to": "five N", "atoms": 1, "mean_eV": 0.46}], "median minutes for one hole on 32 CPUs, with each functional starting from the last one's orbitals": {"PBEsol": 5.4, "r²SCAN": 5.9, "HSE06": 42.2}, "run_times": ["single points of the ground state in VASP, in PBEsol, then r²SCAN, then HSE06 (292 atoms): 3,664 s on 32 vCPUs (AMD EPYC).", "single points with a core hole in VASP, in PBEsol, then r²SCAN, then HSE06, 8 runs (292 atoms): 2,375 to 4,313 s each on 32 vCPUs (AMD EPYC, Intel Xeon)."]}